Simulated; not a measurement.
{"formula": "Sb2P5O16", "space_group": "Pc", "property": "orbital make-up of the electronic states", "method": {"name": "r²SCAN, with Löwdin's projections of the states", "program": "our DFT code", "known_error": "In our tests on 61 crystals, our DFT code and VASP agreed within 0.05 eV on a centre and 1 point on a share nine times in ten, but another choice of orbitals often changes a share by 10 to 60% of itself, and typically moves a centre by 0.1 eV, or by 0.3 for an early metal's d and 0.7 for a metal's p."}, "notes": ["Our DFT code projects the states on free atoms' orbitals, made orthogonal by Löwdin's method, and our own script averages over energy, so counts and shares are approximate.", "A shell's centre is the mean energy of the middle 80% of its filled states, over all its element's atoms, and its marks are the means around their 10% and 90% points. Its count includes its share of the bonds, so a formally empty shell has one too.", "Energies are from the valence-band top, and states are counted down to −12 eV, or −17 for Sb 5s. A shell may have gaps between its marks, so its centre is a mean and needn't be a level. Weight in a distant band can pull a mark far out, and the centre too.", "The shares of the highest filled and the lowest empty state are means over any states that are degenerate with them. Those within 0.3 eV can differ, since a flatter band nearby can outweigh that state.", "The rest of the states lies in shells that aren't named, such as most elements' outer s, or in no orbital, as between the atoms.", "These states are calculated without spin–orbit coupling, which would split Sb 5p.", "The remaining notes are on the crystal's structure and ground state.", "r²SCAN can choose the wrong magnetic order, or give one to a crystal that really has none."], "caution": "Some of these results are doubtful; see the notes after them.", "values": {"filled_shells": {"Sb 5s": {"electrons_per_atom": 1.5, "centre_eV": -6.74, "lower_mark_eV": -11.7, "upper_mark_eV": -0.4}, "Sb 5p": {"electrons_per_atom": 1.3, "centre_eV": -6.41, "lower_mark_eV": -8.9, "upper_mark_eV": -2.2}, "P 3p": {"electrons_per_atom": 1.1, "centre_eV": -6.98, "lower_mark_eV": -10.6, "upper_mark_eV": -3.4}, "O 2p": {"electrons_per_atom": 4.9, "centre_eV": -4.51, "lower_mark_eV": -8.7, "upper_mark_eV": -2.3}}, "shares_within_0.3_eV_of_the_valence_band_top_percent": {"O 2p": 47, "Sb 5s": 34, "Sb 5p": 7, "P 3p": 2, "the rest": 10}, "shares_within_0.3_eV_of_the_conduction_band_bottom_percent": {"O 2p": 42, "Sb 5s": 39, "Sb 5p": 5, "P 3p": 3, "the rest": 12}, "shares_of_the_highest_filled_state_percent": {"O 2p": 50, "Sb 5s": 33, "Sb 5p": 7, "P 3p": 1, "the rest": 9}, "shares_of_the_lowest_empty_state_percent": {"O 2p": 43, "Sb 5s": 37, "Sb 5p": 4, "P 3p": 2, "the rest": 14}, "other_spins_edge_below_the_valence_band_top_eV": 0.72, "other_spins_edge_above_the_conduction_band_bottom_eV": 3.81, "top_and_bottom_have_opposite_spins": true}, "structure": {"cell": {"a": 7.311, "b": 10.575, "c": 10.509, "beta": 111.26}, "sites": [["Sb", "2a", 0, 0.1222, 0], ["Sb", "2a", 0.4669, 0.3652, 0.3994], ["P", "2a", 0.1912, 0.102, 0.3428], ["P", "2a", 0.3269, 0.3908, 0.0564], ["P", "2a", 0.5838, 0.0455, 0.3632], ["P", "2a", 0.6064, 0.1911, 0.7445], ["P", "2a", 0.6705, 0.3302, 0.99], ["O", "2a", 0.0754, 0.0586, 0.4285], ["O", "2a", 0.1043, 0.0502, 0.1966], ["O", "2a", 0.1806, 0.2867, 0.9921], ["O", "2a", 0.2208, 0.2438, 0.3459], ["O", "2a", 0.2987, 0.502, 0.9588], ["O", "2a", 0.3386, 0.4313, 0.198], ["O", "2a", 0.4003, 0.0312, 0.41], ["O", "2a", 0.5308, 0.0488, 0.7351], ["O", "2a", 0.5096, 0.2545, 0.6133], ["O", "2a", 0.542, 0.3317, 0.0815], ["O", "2a", 0.5373, 0.2468, 0.8615], ["O", "2a", 0.5958, 0.1752, 0.3156], ["O", "2a", 0.7026, 0.4571, 0.9437], ["O", "2a", 0.7531, 0.0115, 0.9798], ["O", "2a", 0.8302, 0.188, 0.8021], ["O", "2a", 0.8505, 0.2524, 0.0705]], "relaxed_in": "r²SCAN", "starting_structure": "a calculated one from the Materials Project"}, "ground_state": {"method": "r²SCAN", "program": "our DFT code", "energy_above_hull_meV_per_atom": 54, "magnetic_order": "ferromagnetic", "kind_of_order_is_decided_in_this_method": false}, "notes_on_the_results": {"notes": ["What a shell has below the lowest energy that is counted, as in the 2s bands of N, O and F, is left out, so its count can be short. That limit may run through a band here, so the marks and centres of P 3p may depend on it.", "The remaining notes are on the crystal's structure and ground state.", "The magnetic order is undecided, since the lowest states are too close to rank with confidence.", "The gap depends on the order: in r²SCAN and on the same k-points, another state, with opposed spins and no net moment, has a gap that is 0.15 eV wider.", "Where a spin is spread over several atoms, as here, the gap in r²SCAN was typically about half of HSE06's in our tests.", "By the formula's charges, its Sb has a partly filled s shell, so in the real crystal those ions may split into two valences, and have no moments. In our tests the lowest forms of BaBiO₃, SrBiO₃ and BiO₂ had two Bi sites and no moments."]}, "run_times": {"this_property": ["Our DFT code, r²SCAN single point with density of states (46 atoms, 45 k-points, 288-point k-mesh for the density of states, spin-polarised): 18 min on 16 vCPUs (Intel Xeon)."]}}